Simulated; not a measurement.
{"formula": "Sr3Pt4Al4", "space_group": "I-43m", "property": "plasma frequency and Fermi velocity", "method": {"name": "r²SCAN", "program": "The DFT code and BoltzTraP2 26.3.1", "known_error": "In our tests on 28 metals, its plasma frequencies missed the measured ones by 13% in the median and were mostly too high, most of all in the magnets Fe and FeSn, at 1.7 and 2.6 times the measured."}, "notes": ["BoltzTraP2 interpolated the bands from 47 irreducible k-points. The sums over the Fermi surface are at 300 K, without spin–orbit coupling. The plasma frequency is Drude's, unscreened. All electrons are taken to have one mean free path λ, which isn't calculated. Correlations that make electrons heavier are left out."], "structure": {"cell": {"a": 7.854}, "sites": [["Sr", "6b", 0, 0.5, 0.5], ["Pt", "8c", 0.1884, 0.1884, 0.1884], ["Al", "8c", 0.3724, 0.3724, 0.3724]], "relaxed_in": "r²SCAN", "starting_structure": "a calculated one from the Alexandria database"}, "values": {"plasma_frequency_eV": 2.98, "rms_fermi_velocity_1e5_m_per_s": 3.88, "resistivity_times_mean_free_path_1e-16_ohm_m2": 24.3}, "ground_state": {"method": "r²SCAN", "program": "dft", "energy_above_hull_meV_per_atom": 21, "magnetic_order": "none"}, "notes_on_the_results": {"notes": ["On their own k-mesh, these sums have 0.50 states per eV and atom at the Fermi level."]}, "run_times": {"this_property": ["r²SCAN single point with band energies, 2 runs (11 atoms, 6×6×6 k-mesh): 16 s (bands at 20 k-points) and 23 s (bands at 47 k-points) on 4 vCPUs (AMD EPYC).", "r²SCAN single point with band energies (11 atoms, 6×6×6 k-mesh, bands at 320 k-points): 35 s on 16 vCPUs (AMD EPYC).", "BoltzTraP2, band interpolation and Boltzmann transport, 2 runs (11 atoms): 4 s (4 bands, 20 irreducible k-points) and 5 s (5 bands, 47 irreducible k-points) on 4 vCPUs (AMD EPYC).", "Together these used 13 vCPU-minutes."]}}